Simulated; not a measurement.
{"formula": "NaAu(IO3)4", "space_group": "P1", "property": "point defect", "of": {"defect": "interstitial H"}, "method": {"name": "DD-RSH-CAM supercell at one k-point, with the atoms held where r²SCAN left them after a search in PBEsol, and corrected for its size", "program": "VASP 6.6.1, with our DFT code for the band gap and the permittivities, and pydefect 0.10.1 for the correction"}, "notes": ["Charges from +1 to −1 were calculated, in a supercell of 72 atoms whose images lie 10.4 Å apart. There, at one mean-value k-point, away from Γ, VASP relaxed twelve defect structures with PBEsol, and then, with r²SCAN, the best at each charge that the defect held. A relaxation stops, often at its first step in the second functional, once it is predicted to gain under 4 meV more in the first or 8 meV in the second, and that gain is counted. One that runs out of steps may have up to 50 meV left. The size correction (after Kumagai and Oba) uses a static permittivity of 7.1 to 10.3 by axis.", "VASP then ran DD-RSH-CAM on four of the defect's structures and on the perfect cell, with the atoms held. Those are the states that were stable in r²SCAN or might become so, and the hybrid hasn't tested any other charge. The valence-band top is the perfect cell's highest level, moved by r²SCAN's step from its k-point to the true top, and the gap of 4.8 eV is DD-RSH-CAM's by our DFT code. These values leave out spin–orbit coupling, which hardly changes the ground state's gap. DD-RSH-CAM's share of exact exchange falls from 100% at short range to 24% at long range, which is the inverse of the crystal's electronic permittivity, and is half way between at 0.4 Å. Where a band edge is made of d levels whose shell isn't full, DD-RSH-CAM's gap can be far too wide: by 1 to 3 eV in the monoxides from MnO to NiO (Liu et al., 2020, J. Phys.: Condens. Matter 32, 015502). In our tests it is 0.7 eV too wide in TiO₂, whose shell is empty, and in LiCoO₂, whose cobalt has no moment, it is 6.5 eV where HSE06 gives 4.2.", "Only its likeliest places were calculated, so a lower one may have been missed. Only the nearest neighbours are listed, so longer bonds may be left out.", "The remaining notes are on the crystal's structure and ground state.", "A real form can lie above another if it is made at high pressure or temperature. DFT can also misrank two forms, as r²SCAN puts rutile above anatase, and hcp Co above bcc.", "In our tests on compounds of Rh, Ir, Pd, Pt or Au with oxygen or a halogen, the gap in r²SCAN was typically 30 to 50% narrower than HSE06's, which may itself be too wide."], "caution": "Some of these results are doubtful; see the notes after them.", "values": {"host_band_gap_eV": 4.82, "stable_charges": [1, 0, -1], "transition_levels": [{"charges": "+1/0", "above_valence_band_eV": 3.05, "below_conduction_band_eV": 1.77}, {"charges": "0/-1", "above_valence_band_eV": 4.04, "below_conduction_band_eV": 0.78}]}, "structure": {"cell": {"a": 5.56, "b": 7.022, "c": 8.223, "alpha": 106.17, "beta": 95.71, "gamma": 110.17}, "sites": [["Na", "1a", -0.0083, -0.007, 0.0094], ["Au", "1a", 0.2297, 0.0044, 0.464], ["I", "1a", 0.3263, 0.6311, 0.1607], ["I", "1a", 0.331, 0.7065, 0.6967], ["I", "1a", 0.6397, 0.3518, 0.8476], ["I", "1a", 0.708, 0.3058, 0.3309], ["O", "1a", 0.0369, 0.382, 0.0881], ["O", "1a", 0.089, 0.7833, 0.5749], ["O", "1a", 0.1112, 0.7863, 0.2296], ["O", "1a", 0.1803, 0.7228, 0.8811], ["O", "1a", 0.3134, 0.233, 0.691], ["O", "1a", 0.3508, 0.2209, 0.3452], ["O", "1a", 0.4657, 0.6452, 0.3725], ["O", "1a", 0.4893, 0.3127, 0.0283], ["O", "1a", 0.6051, 0.9645, 0.7715], ["O", "1a", 0.6492, 0.6214, 0.8821], ["O", "1a", 0.7081, 0.046, 0.221], ["O", "1a", 0.8456, 0.3395, 0.5509]], "relaxed_in": "r²SCAN", "starting_structure": "a measured one from the Crystallography Open Database"}, "ground_state": {"method": "r²SCAN", "program": "our DFT code", "energy_above_hull_meV_per_atom": 7, "magnetic_order": "none"}, "notes_on_the_results": {"notes": ["As the Fermi level rises through the gap, the defect's charge goes from +1 to 0, then −1. (+1/0) lies 3.05 eV above the valence-band top and 1.77 eV below the conduction-band bottom. (0/−1) lies 4.04 eV above the valence-band top and 0.78 eV below the conduction-band bottom.", "Counting from the valence-band top, the study from r²SCAN's energies, in HSE06's gap of 3.6 eV, has (+1/0) at 2.35 eV; (0/−1) unsettled at 3.45 eV. That puts (+1/0) 1.25 eV below HSE06's conduction-band bottom. That study's energy at a charge of 0 isn't plain r²SCAN's, whose self-interaction tends to spread a carrier. The trapped electron's energy is taken from its orbital, as calculated in the same structure without that carrier. Not all of that study's levels are settled.", "At a charge of +1, it has 1 O at 1.05 Å. At a charge of 0, with one unpaired electron and 58% of the atoms' spin on one Au, it has 1 O at 1.03 Å. At a charge of −1, it has 1 O at 1.04 Å, and 2 O atoms have moved 0.7 to 0.8 Å away from it.", "At a charge of 0, DD-RSH-CAM leaves a force of 0.8 eV/Å, net of any in the perfect cell, on an atom, so that state might gain up to some tenths of an eV by relaxing. With self-interaction taken out, the study in r²SCAN traps an electron 1.25 eV from the conduction-band bottom, at a charge of 0. Methods can differ by half an eV or more on such a carrier, even on one structure.", "In the study in r²SCAN, the last electron at a charge of −1 is bound hardly more deeply, if at all, than one that traps itself in the perfect crystal, which gains 0.87 eV with its self-interaction avoided. So it may belong or pass to the host, and that charge may not be stable.", "The remaining notes are on the crystal's structure and ground state.", "The crystal lies 7 meV per atom above another structure of this formula, a measured one (COD 4336341) in space group P2_1/c."], "on_the_method": {"known_error": "This sort of defect wasn't checked systematically, but donors' levels deeper than 0.1 eV were 0.4 eV from measured ones on average, and anion vacancies' 0.2 eV."}}, "run_times": {"this_property": ["Our DFT code, r²SCAN DFPT permittivity and Born charges with their ground state (18 atoms, 60 k-points, further k-points of its own for the field's response): 32 s on 16 vCPUs (Intel Xeon).", "Our DFT code, RPA@r²SCAN dielectric matrix at one q-point with its ground state (18 atoms, 4 k-points, 1,179 empty bands, 150 eV screening cutoff): 2.1 min on 16 vCPUs (Intel Xeon).", "Our DFT code, DD-RSH-CAM single point (18 atoms, 48 k-points): 5.6 min on 16 vCPUs (Intel Xeon).", "Our DFT code, DD-RSH-CAM's screened stand-in single point with band energies (18 atoms, 48 k-points, bands at 5 k-points): 6.3 min on 16 vCPUs (Intel Xeon).", "Our DFT code, r²SCAN single point (18 atoms, 48 k-points): 43 s on 4 vCPUs (Intel Xeon).", "Our DFT code, HSE06 single point with band energies (18 atoms, 48 k-points, bands at 5 k-points): 3.5 min on 16 vCPUs (AMD EPYC).", "Our DFT code, r²SCAN single point with band energies (18 atoms, 72 k-points, bands at 4 k-points): 12 s on 16 vCPUs (AMD EPYC).", "Our DFT code, r²SCAN DFPT Γ-point phonons, permittivity and Born charges with their ground state (18 atoms, 60 k-points, further k-points of its own for the field's response): 1.8 min on 16 vCPUs (AMD EPYC).", "pydefect, finite-size charge corrections, 21 runs: 2 to 5 s each on 4 vCPUs, summing to 67 s.", "Its runs, timed or not, include those on the perfect crystal, and the semilocal search for the defect's structures."]}}